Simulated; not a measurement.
{"title": "First ligand exchange, on α-cristobalite SiO₂(101) with 4.9 single silanols per nm²: Hf(OMe)₄ monomer binds at O–H and loses OMe as MeOH", "sort": "first ligand exchange", "process": "Steps of this sort occur in a precursor's half-cycle of atomic layer deposition. These molecules and this surface are one of many combinations that were calculated for comparison, and need not be a working process.", "equation": "O–H* + Hf(OMe)₄ → O–Hf(OMe)₃* + MeOH", "notation": "A star marks what is bound to the surface. OMe is methoxo. Hf(OMe)₄ arrives as a monomer. Such compounds can form dimers or chains, and the energies leave out what it takes to part those.", "surface": "α-cristobalite SiO₂(101) with 4.9 single silanols per nm²", "molecules": ["Hf(OMe)₄, tetramethoxohafnium", "MeOH, methanol"], "series": [{"series": "on several surfaces: Hf(OMe)₄ monomer binds at X–H and loses OMe as MeOH", "what_changes": "the surface", "here": "α-cristobalite SiO₂(101) with 4.9 single silanols per nm²"}, {"series": "on α-cristobalite SiO₂(101) with 4.9 single silanols per nm²: M(OMe)₄ binds at O–H and loses OMe as MeOH", "what_changes": "the central atom M", "here": "Hf (monomer)"}, {"series": "on α-cristobalite SiO₂(101) with 4.9 single silanols per nm²: HfL₄ binds at O–H and loses L as HL", "what_changes": "the ligand L", "here": "OMe (monomer)"}, {"series": "on α-cristobalite SiO₂(101) with 4.9 single silanols per nm²: a precursor of Hf binds at O–H and loses OMe as MeOH", "what_changes": "the rest of the precursor", "here": "Hf(OMe)₄ monomer"}], "method": {"slab": "The slab was cut from the bulk crystal, with two sheets of tetrahedra. Its lowest layers are held at the bulk's places, and their cut bonds are capped with H. Its top was annealed with the learned potential PET-MAD-S 1.6, and r²SCAN+rVV10 then chose among several forms. The cell has r²SCAN+rVV10's own lattice constants. For this record DFT relaxed all but the 40 held atoms of the slab's 112 (Si₃₂H₁₆O₆₄), in a periodic cell of 12.86 by 12.86 Å at 99° (1.63 nm²) that is 27.5 Å high.", "dft": "Plane-wave PAW DFT in our DFT code, with a cutoff of 540 eV (around which the plane waves fade out), the Γ point alone, Gaussian smearing of 0.01 eV and a dipole correction. Each gas is one molecule in a box, at the same cutoff. Structures were converged on r²SCAN+rVV10's own forces, to 0.03 eV/Å unless a doubt says otherwise, by our optimiser, in which a learned potential only chooses the next point. Each energy is then a single point with a search for lower electronic states, magnetic ones included. The values in HSE06-D3(BJ), rev-vdW-DF2, RPBE and ωB97M-V are such single points on r²SCAN+rVV10's structures, and not those methods' own minima or saddles. RPBE has no dispersion term, so can put a state that dispersion binds, as it does a large adsorbed molecule, far too high.", "search": "Paths were searched with the potential PET-MAD (PET-MAD-S 1.6, learned from r²SCAN without spin), with D3(BJ) added. From 16 choices of reacting atoms it relaxed 258 poses with the bonds half made, tried to climb from 33 of them to saddles, and drove the bonds from 20 other starts, and found 43 paths, repeats included. The choices were of these sorts: at an OH bonded to one Si, with that group's own hydrogen; at an OH bonded to one Si, with the proton of a neighbour, an OH bonded to one Si; at an OH bonded to one Si, with that group's own hydrogen, from a start that also touches an OH bonded to one Si. A second learned potential made 179 further searches for saddles and relaxed 200 poses of the adsorbed gas. The path that is given began as the second potential's proposal. 10 of the lowest paths were then tried in DFT. The record gives one that runs downhill from the gas if there is one, and otherwise the lowest, preferring those without side reactions. Each saddle has a negative curvature in DFT, and was followed down on both sides. A lower path, or another reaction altogether, may exist. Any barrier between the gas and the path's start wasn't searched for in DFT.", "zero_point_terms": "They are harmonic, from the vibrations of 15 atoms at and around the reacting bonds, with all the others held. Each is for r²SCAN+rVV10's own states, and needn't suit a method whose value is between others. None is given for a value whose free molecule isn't wholly among those atoms.", "warnings": "The optimiser's points go through the program's interface for dynamics, which can warn of a trajectory's energy whenever the search jumps to an unrelated structure. A real change of electronic state at a given structure shows against its single point, and is then listed as a doubt."}, "known_errors": ["This sort of step missed our check against measurements. Against 4 measured apparent activation energies, of silanes with silica's OH and of water with Al–CH₃, with zero-point terms added, r²SCAN+rVV10 was off by 0.27 eV on average (31% of their mean size), and too low in 2. On the same structures the error was 0.26 eV (30%) in HSE06-D3(BJ), 0.28 eV (33%) in rev-vdW-DF2, 0.48 eV (56%) in RPBE. Of 5 differences over 0.3 eV between those cases, r²SCAN+rVV10 had the right sign in 3, and was off by 0.45 eV (55%) on average. One reference was measured in supercritical CO₂, and one is our slope through two measured rates. No barrier of a metal precursor, or on a nitride, was checked. As a rough test of energies, one molecule's ligand exchanges in r²SCAN+rVV10 released this share of a whole cycle's measured heat, which includes the film's condensation: 72% for Al₂O₃.", "In 97 random steps of this kind, searched with one potential, a second search with twice the tries found a path more than 0.1 eV lower, or one with no barrier, in 16, where barriers averaged 0.9 eV. Three slower ones hadn't ended, and neither search can find a mechanism that wasn't among its routes.", "On our structures, mostly of non-metals, VASP's single points repeated 133 of r²SCAN+rVV10's barriers to 0.008 eV on average (1% of their mean size), and 159 reaction energies to 0.012 eV (1%). A finer k-mesh moved such values by under 0.01 eV on average (under 1%), and by 0.17 eV at most.", "Energies are electronic ones, extrapolated to no smearing, with no zero-point, thermal or entropy terms and no spin–orbit coupling. They hold for this slab and coverage, and the slab's size wasn't varied for this case."], "reacting_bonds": {"site_and_mechanism": "at an OH bonded to one Si, with that group's own hydrogen, from a start that also touches an OH bonded to one Si", "bonds_to_form": ["H102–O120", "Hf113–O98"], "bonds_to_break": ["O98–H102"], "pairs_that_the_search_drew_together": ["Hf113–O105"], "bonds_free_to_break_or_stay": ["Hf113–O120"]}, "outcome": "One saddle was found on the path. The path's largest rise is from the path's end to the products apart.", "values": [{"quantity": "barrier", "definition": "The energy of the saddle less that of the path's start.", "eV": {"r²SCAN+rVV10": 0.0, "HSE06-D3(BJ)": 0.01, "rev-vdW-DF2": 0.0, "RPBE": 0.02, "ωB97M-V": 0.02}, "agreement": "The slab's 4 methods with dispersion span 0.02 eV.", "zero_point_term_to_add_eV": {"r²SCAN+rVV10": -0.04}}, {"quantity": "saddle's energy from the gas", "definition": "The energy of the saddle less that of the reactants apart. It's negative where the saddle lies below the gas's level.", "eV": {"r²SCAN+rVV10": -1.5, "HSE06-D3(BJ)": -1.38, "rev-vdW-DF2": -1.24, "RPBE": 0.14, "ωB97M-V": -1.35}, "agreement": "The slab's 4 methods with dispersion agree on the sign, and span 0.26 eV, or 17% of r²SCAN+rVV10's value. RPBE, without dispersion, has the opposite sign to r²SCAN+rVV10."}, {"quantity": "reverse barrier", "definition": "The energy of the saddle less that of the path's end.", "eV": {"r²SCAN+rVV10": 0.58, "HSE06-D3(BJ)": 0.59, "rev-vdW-DF2": 0.55, "RPBE": 0.56, "ωB97M-V": 0.69}, "agreement": "The slab's 4 methods with dispersion span 0.14 eV, or 24% of r²SCAN+rVV10's value.", "zero_point_term_to_add_eV": {"r²SCAN+rVV10": -0.1}}, {"quantity": "largest rise", "definition": "Each method's own largest rise from one state to a later one, between the reactants and the products, among the states that it calculated. In r²SCAN+rVV10 it's from the path's end to the products apart.", "eV": {"r²SCAN+rVV10": 0.88, "HSE06-D3(BJ)": 0.78, "rev-vdW-DF2": 0.8, "RPBE": 0.23, "ωB97M-V": 0.87}, "agreement": "The slab's 4 methods with dispersion span 0.10 eV, or 11% of r²SCAN+rVV10's value.", "zero_point_term_to_add_eV": {"r²SCAN+rVV10": -0.08}}, {"quantity": "adsorption energy", "definition": "The energy of the path's start less that of the reactants apart. It's negative where the gas binds, before it reacts. Only places near the reacting sites were searched.", "eV": {"r²SCAN+rVV10": -1.5, "HSE06-D3(BJ)": -1.39, "rev-vdW-DF2": -1.24, "RPBE": 0.13, "ωB97M-V": -1.37}, "agreement": "The slab's 4 methods with dispersion agree on the sign, and span 0.26 eV, or 17% of r²SCAN+rVV10's value. RPBE, without dispersion, has the opposite sign to r²SCAN+rVV10."}, {"quantity": "reaction energy", "definition": "The energy of the products apart less that of the reactants apart. It's negative where the step releases energy. The surface after was relaxed from this path's end, and may not be in its lowest form.", "eV": {"r²SCAN+rVV10": -1.2, "HSE06-D3(BJ)": -1.2, "rev-vdW-DF2": -1.0, "RPBE": -0.19, "ωB97M-V": -1.18}, "agreement": "The slab's 4 methods with dispersion agree on the sign, and span 0.20 eV, or 17% of r²SCAN+rVV10's value. RPBE, without dispersion, has the same sign as r²SCAN+rVV10."}, {"quantity": "reaction energy before anything leaves", "definition": "The energy of the path's end less that of the reactants apart.", "eV": {"r²SCAN+rVV10": -2.08, "HSE06-D3(BJ)": -1.97, "rev-vdW-DF2": -1.79, "RPBE": -0.42, "ωB97M-V": -2.04}, "agreement": "The slab's 4 methods with dispersion agree on the sign, and span 0.29 eV, or 14% of r²SCAN+rVV10's value. RPBE, without dispersion, has the same sign as r²SCAN+rVV10."}, {"quantity": "desorption energy of what leaves", "definition": "The energy of the products apart less that of the path's end. It includes the surface's relaxation afterwards, and no barrier to it was searched for.", "eV": {"r²SCAN+rVV10": 0.88, "HSE06-D3(BJ)": 0.78, "rev-vdW-DF2": 0.8, "RPBE": 0.23, "ωB97M-V": 0.87}, "agreement": "The slab's 4 methods with dispersion agree on the sign, and span 0.10 eV, or 11% of r²SCAN+rVV10's value. RPBE, without dispersion, has the same sign as r²SCAN+rVV10.", "zero_point_term_to_add_eV": {"r²SCAN+rVV10": -0.08}}], "notes": ["A separate search over sites and conformers found no product of this equation alone that lies more than 0.05 eV below this path's.", "No rate is given, since the barrier or the vibrations that were calculated don't support one."], "states": {"about": "All of these are r²SCAN+rVV10's, unless a key names another method. An atom's number is its place in the cell, and a bonded neighbour is any atom within about 1.3 times the sum of the covalent radii, which at a saddle can be a mere contact. Energies count from the surface before the step, with any arriving gas far away. An imaginary wavenumber is from DFT's curvature along a direction that the optimiser's model gave, so its size is a lower limit. Stiff vibrations are the harmonic ones above 1300 cm⁻¹, of the atoms around the reacting bonds alone. A slab's gap and edges are those of the whole thin slab at its k-points, surface states and underside included, so they aren't the material's own. Where a molecule has no bound empty level, its LUMO is a state of its box. The dipole is the whole cell's, and is positive where its positive end is on top.", "in_order": [{"state": "the surface before the step", "is": "a minimum", "lengths_Å": {"O98–H102": 0.97}, "stiff_vibrations_per_cm": [3731, 3802], "bonded_neighbours_Å": {"O98": "H102 0.97, Si74 1.63", "H102": "O98 0.97", "O105": "H109 0.96, Si81 1.63"}, "bader_charges_e": {"O98": -1.46, "H102": 0.62, "O105": -1.45}, "gap_eV": {"r²SCAN+rVV10": 6.72, "HSE06-D3(BJ)": 7.77}, "band_edges_from_the_vacuum_eV": {"r²SCAN+rVV10": {"highest_filled": -8.31, "lowest_empty": -1.59}, "HSE06-D3(BJ)": {"highest_filled": -9.17, "lowest_empty": -1.4}}, "dipole_e_Å": -0.08}, {"state": "the arriving gas", "is": "a molecule of HfC₄H₁₂O₄", "lengths_Å": {"Hf113–O120": 1.92}, "stiff_vibrations_per_cm": [1483, 1493, 1495, 2980, 3039, 3040], "bonded_neighbours_Å": {"Hf113": "O115 1.92, O120 1.92, O125 1.92, O130 1.92", "O120": "C119 1.39, Hf113 1.92"}, "bader_charges_e": {"Hf113": 2.65, "O120": -1.27}, "homo_lumo_gap_eV": {"r²SCAN+rVV10": 6.05, "HSE06-D3(BJ)": 6.56}}, {"state": "the path's start", "is": "a minimum", "energy_eV": -1.5, "lengths_Å": {"H102–O120": 1.52, "Hf113–O98": 2.41, "O98–H102": 1.03, "Hf113–O105": 2.36, "Hf113–O120": 2.17}, "bonded_neighbours_Å": {"O98": "H102 1.03, Si74 1.64, Hf113 2.41", "H102": "O98 1.03, Hf113 2.31", "O105": "H109 0.97, Si81 1.67, Hf113 2.36", "Hf113": "O130 1.90, O125 1.91, O115 2.00, O120 2.17, O105 2.36, O98 2.41, H102 2.31", "O120": "C119 1.43, Hf113 2.17"}, "bader_charges_e": {"O98": -1.5, "H102": 0.63, "O105": -1.44, "Hf113": 2.69, "O120": -1.24, "sum over the atoms from the gas": 0.09}, "gap_eV": {"r²SCAN+rVV10": 5.36, "HSE06-D3(BJ)": 6.36}, "dipole_e_Å": 0.24}, {"state": "the saddle", "is": "a saddle", "energy_eV": -1.5, "lengths_Å": {"H102–O120": 1.37, "Hf113–O98": 2.35, "O98–H102": 1.09, "Hf113–O105": 2.36, "Hf113–O120": 2.2}, "angles_deg": {"O98–H102–O120": 150, "Hf113–O120–H102": 74, "H102–O98–Hf113": 72, "O120–Hf113–O98": 63}, "imaginary_wavenumber_per_cm": 74, "bonded_neighbours_Å": {"O98": "H102 1.09, Si74 1.63, Hf113 2.35", "H102": "O98 1.09, Hf113 2.26", "O105": "H109 0.97, Si81 1.67, Hf113 2.36", "Hf113": "O125 1.90, O130 1.91, O115 2.00, O120 2.20, O98 2.35, O105 2.36, H102 2.26", "O120": "C119 1.43, Hf113 2.20"}, "bader_charges_e": {"O98": -1.52, "H102": 0.63, "O105": -1.44, "Hf113": 2.69, "O120": -1.24}, "gap_eV": {"r²SCAN+rVV10": 5.42, "HSE06-D3(BJ)": 6.4}, "dipole_e_Å": 0.28}, {"state": "the path's end", "is": "a minimum", "energy_eV": -2.08, "lengths_Å": {"H102–O120": 0.98, "Hf113–O98": 2.05, "O98–H102": 2.36, "Hf113–O105": 2.38, "Hf113–O120": 2.38}, "bonded_neighbours_Å": {"O98": "Si74 1.59, Hf113 2.05", "H102": "O120 0.98", "O105": "H109 0.97, Si81 1.65, Hf113 2.38", "Hf113": "O125 1.91, O115 1.98, O130 1.99, O98 2.05, O120 2.38, O105 2.38", "O120": "H102 0.98, C119 1.45, Hf113 2.38"}, "bader_charges_e": {"O98": -1.56, "H102": 0.62, "O105": -1.47, "Hf113": 2.71, "O120": -1.2}, "gap_eV": {"r²SCAN+rVV10": 5.4, "HSE06-D3(BJ)": 6.4}, "dipole_e_Å": 0.33}, {"state": "the surface after the step", "is": "a minimum", "lengths_Å": {"Hf113–O98": 1.95, "Hf113–O105": 2.35}, "stiff_vibrations_per_cm": [3714], "bonded_neighbours_Å": {"O98": "Si74 1.60, Hf113 1.95", "O105": "H109 0.97, Si81 1.66, Hf113 2.35", "Hf113": "O125 1.89, O98 1.95, O115 1.98, O130 2.03, O105 2.35"}, "bader_charges_e": {"O98": -1.52, "O105": -1.45, "Hf113": 2.68}, "gap_eV": {"r²SCAN+rVV10": 5.54, "HSE06-D3(BJ)": 6.5}, "band_edges_from_the_vacuum_eV": {"r²SCAN+rVV10": {"highest_filled": -6.63, "lowest_empty": -1.09}, "HSE06-D3(BJ)": {"highest_filled": -7.45, "lowest_empty": -0.95}}, "dipole_e_Å": 0.4}, {"state": "the leaving gas", "is": "a molecule of CH₄O", "lengths_Å": {"H102–O120": 0.96}, "stiff_vibrations_per_cm": [1376, 1475, 1495, 1508, 2989, 3037, 3113, 3832], "bonded_neighbours_Å": {"H102": "O120 0.96", "O120": "H102 0.96, C119 1.42"}, "bader_charges_e": {"H102": 0.56, "O120": -1.11}, "homo_lumo_gap_eV": {"r²SCAN+rVV10": 6.43, "HSE06-D3(BJ)": 7.07}}]}, "structures": {"about": "Positions in Å of the reacting groups and the atoms that hold them, with the vacuum along +z. The slab is periodic in its plane, so two bonded atoms may be printed a cell apart. The minima and saddles are r²SCAN+rVV10's.", "the path's start": "Si74 1.26 10.59 12.35; Si81 5.07 12.31 12.71; O98 1.66 10.94 13.90; H102 2.11 10.09 14.29; O105 4.79 11.59 14.18; H109 5.37 10.84 14.37; Hf113 3.04 11.60 15.77; C114 3.94 14.55 15.35; O115 2.95 13.54 15.26; H116 3.52 15.44 15.81; H117 4.79 14.22 15.96; H118 4.31 14.82 14.36; C119 2.76 8.53 16.13; O120 3.19 9.52 15.19; H121 3.00 7.53 15.74; H122 3.27 8.66 17.08; H123 1.68 8.59 16.30; C124 0.04 11.30 16.91; O125 1.42 11.40 16.75; H126 -0.20 10.58 17.70; H127 -0.44 10.96 15.98; H128 -0.39 12.27 17.18; C129 4.90 11.42 18.42; O130 4.36 11.58 17.14; H131 5.56 10.55 18.45; H132 5.48 12.31 18.70; H133 4.11 11.29 19.16", "the saddle": "Si74 1.27 10.59 12.36; Si81 5.07 12.33 12.71; O98 1.70 10.95 13.89; H102 2.20 10.07 14.30; O105 4.79 11.63 14.20; H109 5.46 11.00 14.49; Hf113 2.99 11.62 15.73; C114 3.94 14.56 15.37; O115 2.93 13.56 15.29; H116 3.53 15.46 15.83; H117 4.79 14.21 15.96; H118 4.29 14.83 14.37; C119 2.63 8.50 16.01; O120 3.14 9.51 15.13; H121 2.82 7.51 15.59; H122 3.13 8.57 16.99; H123 1.56 8.62 16.16; C124 -0.01 11.32 16.86; O125 1.38 11.41 16.73; H126 -0.27 10.60 17.65; H127 -0.47 11.00 15.92; H128 -0.42 12.30 17.14; C129 4.85 11.29 18.37; O130 4.33 11.53 17.09; H131 5.49 10.41 18.36; H132 5.45 12.15 18.69; H133 4.04 11.14 19.09", "the path's end": "Si74 1.28 10.66 12.40; Si81 5.07 12.32 12.72; O98 1.60 11.28 13.82; H102 2.61 9.15 14.05; O105 4.68 11.67 14.18; H109 5.32 11.47 14.89; Hf113 2.71 11.50 15.53; C114 3.74 14.44 15.71; O115 2.71 13.49 15.52; H116 3.34 15.32 16.21; H117 4.55 14.02 16.32; H118 4.16 14.75 14.74; C119 2.49 8.19 15.79; O120 3.03 9.23 14.93; H121 2.80 7.21 15.41; H122 2.90 8.36 16.78; H123 1.40 8.26 15.82; C124 0.10 10.80 17.34; O125 1.35 11.04 16.78; H126 0.16 9.97 18.05; H127 -0.63 10.54 16.56; H128 -0.26 11.68 17.87; C129 4.61 10.58 17.90; O130 4.31 11.14 16.65; H131 5.15 9.64 17.79; H132 5.24 11.26 18.48; H133 3.70 10.40 18.48"}, "run_times": ["search for the step's paths with the learned potential PET-MAD and D3(BJ) (133 atoms): 4,037 s on 16 vCPUs (Intel Xeon).", "first guesses at the step's saddles with the learned potential PET-MAD and D3(BJ) (133 atoms): 317 s on 16 vCPUs (Intel Xeon).", "searches for saddles and their ends with a learned potential, and not DFT, 3 runs (133 atoms): 36 to 154 s each on one shared H100.", "turning groups about their bonds, with no energies: 2 s on 4 vCPUs (AMD EPYC).", "relaxations with a learned potential, and not DFT, 2 runs (127 to 133 atoms): 51 to 53 s each on one shared H100.", "checks of the proposed structures with the learned potential PET-MAD and D3(BJ), 2 runs (133 atoms): 43 to 765 s each on 8 vCPUs (AMD EPYC).", "r²SCAN+rVV10 relaxation in our DFT code, with the learned potential PET-MAD choosing the steps, 11 runs (112 to 133 atoms): 40 to 418 s each on 16 vCPUs (AMD EPYC).", "r²SCAN+rVV10 single point in our DFT code, with a search for lower electronic states, 14 runs (112 to 133 atoms): 43 to 171 s each on 16 vCPUs (AMD EPYC, Intel Xeon).", "r²SCAN+rVV10 relaxation of a molecule in our DFT code, with the learned potential PET-MAD choosing the steps (21 atoms): 103 s on 16 vCPUs (AMD EPYC).", "r²SCAN+rVV10 single point of a molecule in our DFT code, with a search for lower electronic states (21 atoms): 54 s on 16 vCPUs (AMD EPYC).", "r²SCAN+rVV10 search for saddles and their ends in our DFT code, with the learned potential PET-MAD choosing the steps (133 atoms): 2,302 s on 16 vCPUs (AMD EPYC).", "search for the lowest product with the learned potential PET-MAD and D3(BJ) (133 atoms): 799 s on 16 vCPUs (AMD EPYC).", "r²SCAN+rVV10 relaxation of a molecule in our DFT code, with the learned potential PET-MAD choosing the steps, 2 runs (6 atoms): 27 s each on 8 vCPUs (AMD EPYC).", "r²SCAN+rVV10 single point of a molecule in our DFT code, with a search for lower electronic states, 2 runs (6 atoms): 22 to 29 s each on 8 vCPUs (AMD EPYC).", "rev-vdW-DF2 single point of a molecule in our DFT code, with a search for lower electronic states (21 atoms): 39 s on 16 vCPUs (AMD EPYC).", "RPBE single point of a molecule in our DFT code, with a search for lower electronic states (21 atoms): 25 s on 16 vCPUs (AMD EPYC).", "HSE06-D3(BJ) single point of a molecule in our DFT code, with a search for lower electronic states (21 atoms): 12 s on one H200.", "ωB97M-V single point of a molecule in our DFT code, with a search for lower electronic states (21 atoms): 24 s on one H200.", "rev-vdW-DF2 single point of a molecule in our DFT code, with a search for lower electronic states (6 atoms): 23 s on 8 vCPUs (Intel Xeon).", "RPBE single point of a molecule in our DFT code, with a search for lower electronic states (6 atoms): 14 s on 8 vCPUs (Intel Xeon).", "HSE06-D3(BJ) single point of a molecule in our DFT code, with a search for lower electronic states (6 atoms): 24 s on 8 vCPUs (Intel Xeon).", "ωB97M-V single point of a molecule in our DFT code, with a search for lower electronic states (6 atoms): 50 s on 8 vCPUs (AMD EPYC).", "rev-vdW-DF2 single point in our DFT code, with a search for lower electronic states (112 atoms): 34 s on 16 vCPUs (AMD EPYC).", "RPBE single point in our DFT code, with a search for lower electronic states (112 atoms): 29 s on 16 vCPUs (AMD EPYC).", "HSE06-D3(BJ) single point in our DFT code, with a search for lower electronic states (112 atoms): 18 s on one H200.", "ωB97M-V single point in our DFT code, with a search for lower electronic states (112 atoms): 29 s on one H200.", "rev-vdW-DF2 single points on 4 structures in our DFT code, with a search for lower electronic states (133 atoms): 272 s on 16 vCPUs (Intel Xeon).", "RPBE single points on 4 structures in our DFT code, with a search for lower electronic states (133 atoms): 171 s on 16 vCPUs (AMD EPYC).", "HSE06-D3(BJ) single points on 4 structures in our DFT code, with a search for lower electronic states (133 atoms): 65 s on one H200.", "ωB97M-V single points on 4 structures in our DFT code, with a search for lower electronic states (133 atoms): 108 s on one H200.", "r²SCAN+rVV10 force constants by finite differences in our DFT code, 6 runs (21 to 133 atoms): 234 to 1,532 s each on 16 vCPUs (AMD EPYC, Intel Xeon).", "r²SCAN+rVV10 force constants by finite differences in our DFT code (6 atoms): 142 s on 8 vCPUs (Intel Xeon)."]}